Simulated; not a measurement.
{"formula": "CaMgSn6", "space_group": "P4/mmm", "property": "orbital make-up of the electronic states", "method": {"name": "r²SCAN, with Löwdin's projections of the states", "program": "our DFT code", "known_error": "In our tests on 61 crystals, our DFT code and VASP agreed within 0.05 eV on a centre and 1 point on a share nine times in ten, but another choice of orbitals often changes a share by 10 to 60% of itself, and typically moves a centre by 0.1 eV, or by 0.3 for an early metal's d and 0.7 for a metal's p."}, "notes": ["Our DFT code projects the states on free atoms' orbitals, made orthogonal by Löwdin's method, and our own script averages over energy, so counts and shares are approximate.", "A shell's centre is the mean energy of the middle 80% of its filled states, over all its element's atoms, and its marks are the means around their 10% and 90% points. Its count includes its share of the bonds, so a formally empty shell has one too.", "Energies are from the Fermi level, and states are counted down to −17 eV. A shell may have gaps between its marks, so its centre is a mean and needn't be a level. Weight in a distant band can pull a mark far out, and the centre too.", "Densities of states are of both spins, and are converged to about 5%, except beside narrow peaks and in dips. Those at the Fermi level are averaged over about 0.1 eV, so beside a steep edge they take in its tail.", "The rest of the states lies in shells that aren't named, such as most elements' outer s, or in no orbital, as between the atoms. Most metals' empty p shells aren't projected on, so their neighbours' counts and shares take in part of that weight.", "The empty d shell of Ca is projected on for the shares, and not for the counts.", "The d shell of Ca is wide enough to take in part of the neighbours' states, so its weight at the Fermi level can be too high.", "These states are calculated without spin–orbit coupling, which would split Sn 5p.", "The remaining notes are on the crystal's structure and ground state.", "r²SCAN puts grey tin, the reference for Sn, about 0.1 eV per atom too far below white tin, the metal (against the real difference in Mehl et al., arXiv:2010.07168). So a metal's formation energy can be about 0.1 eV too high for each Sn atom, as our fit to measured intermetallics also finds, with a wide scatter. That changes its energy above the hull only where elemental Sn is a competing phase."], "values": {"filled_shells": {"Sn 5s": {"electrons_per_atom": 1.7, "centre_eV": -6.79, "lower_mark_eV": -9.9, "upper_mark_eV": -1.9}, "Sn 5p": {"electrons_per_atom": 2.7, "centre_eV": -3.1, "lower_mark_eV": -7.9, "upper_mark_eV": -0.6}}, "states_at_the_fermi_level_per_eV_per_atom": 0.35, "mean_states_per_eV_per_atom_in_ranges_from_the_fermi_level": {"−1.5 to 0 eV": 0.47, "−0.3 to 0 eV": 0.35, "0 to 0.3 eV": 0.36, "0 to 1.5 eV": 0.51}, "shares_at_the_fermi_level_percent": {"Sn 5p": 65, "Ca 3d": 10, "Sn 5s": 9, "the rest": 15}, "states_at_the_fermi_level_per_eV_per_atom_of_its_element": {"Ca 3d": 0.29, "Sn 5s": 0.044, "Sn 5p": 0.31}}, "structure": {"cell": {"a": 4.71, "c": 9.423}, "sites": [["Ca", "1a", 0, 0, 0], ["Mg", "1b", 0, 0, 0.5], ["Sn", "1c", 0.5, 0.5, 0], ["Sn", "1d", 0.5, 0.5, 0.5], ["Sn", "4i", 0, 0.5, 0.2586]], "relaxed_in": "r²SCAN", "starting_structure": "a calculated one from the Alexandria database"}, "ground_state": {"method": "r²SCAN", "program": "our DFT code", "energy_above_hull_meV_per_atom": 135, "magnetic_order": "none"}, "notes_on_the_results": {"notes": ["Within 1.5 eV of the Fermi level the density of states, per eV and atom and averaged over about 0.1 eV, is highest (0.61) at +1.20 eV. Within 1.5 eV of the Fermi level it is lowest (0.30) at −0.05 eV."]}, "run_times": {"this_property": ["Our DFT code, r²SCAN single point with density of states, 2 runs (8 atoms, 256 k-points, 1,372-point k-mesh for the density of states): 11 to 13 s each on 16 vCPUs (AMD EPYC).", "Of these, the runs added for the analysis of the shells (methods run: r²SCAN) used 3.5 vCPU-minutes.", "Of these, the runs added for the analysis of the Fermi level (methods run: r²SCAN) used 2.9 vCPU-minutes.", "A calculation may also rest on runs that weren't added for it."]}}